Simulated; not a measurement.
{"formula": "AuSO4", "space_group": "P-1", "property": "orbital make-up of the electronic states", "method": {"name": "r²SCAN+rVV10, with Löwdin's projections of the states", "program": "our DFT code", "known_error": "In our tests on 61 crystals, our DFT code and VASP agreed within 0.05 eV on a centre and 1 point on a share nine times in ten, but another choice of orbitals often changes a share by 10 to 60% of itself, and typically moves a centre by 0.1 eV, or by 0.3 for an early metal's d and 0.7 for a metal's p."}, "notes": ["Our DFT code projects the states on free atoms' orbitals, made orthogonal by Löwdin's method, and our own script averages over energy, so counts and shares are approximate.", "A shell's centre is the mean energy of the middle 80% of its filled states, over all its element's atoms, and its marks are the means around their 10% and 90% points. Its count includes its share of the bonds, so a formally empty shell has one too.", "What a shell has below the lowest energy that is counted, as in the 2s bands of N, O and F, is left out, so its count can be short.", "Energies are from the valence-band top, and states are counted down to −12 eV. A shell may have gaps between its marks, so its centre is a mean and needn't be a level. Weight in a distant band can pull a mark far out, and the centre too.", "The shares of the highest filled and the lowest empty state are means over any states that are degenerate with them. Those within 0.3 eV can differ, since a flatter band nearby can outweigh that state.", "The rest of the states lies in shells that aren't named, such as most elements' outer s, or in no orbital, as between the atoms. Most metals' empty p shells aren't projected on, so their neighbours' counts and shares take in part of that weight.", "These states are calculated without spin–orbit coupling, which would split Au 5d."], "caution": "The crystal's structure or ground state is in some doubt; see the notes after the results.", "values": {"filled_shells": {"Au 5d": {"electrons_per_atom": 9.2, "centre_eV": -2.98, "lower_mark_eV": -7.1, "upper_mark_eV": -0.8}, "S 3p": {"electrons_per_atom": 1.3, "centre_eV": -7.95, "lower_mark_eV": -9.8, "upper_mark_eV": -4.3}, "O 2p": {"electrons_per_atom": 4.8, "centre_eV": -4.96, "lower_mark_eV": -9.3, "upper_mark_eV": -2.2}}, "shares_within_0.3_eV_of_the_valence_band_top_percent": {"Au 5d": 56, "O 2p": 19, "S 3p": 1, "the rest": 23}, "shares_within_0.3_eV_of_the_conduction_band_bottom_percent": {"O 2p": 49, "Au 5d": 42, "S 3p": 1, "the rest": 8}, "shares_of_the_highest_filled_state_percent": {"Au 5d": 55, "O 2p": 23, "the rest": 22}, "shares_of_the_lowest_empty_state_percent": {"O 2p": 49, "Au 5d": 41, "S 3p": 2, "the rest": 8}}, "structure": {"cell": {"a": 4.756, "b": 4.938, "c": 8.266, "alpha": 72.98, "beta": 73.05, "gamma": 68.97}, "sites": [["Au", "1a", 0, 0, 0], ["Au", "1h", 0.5, 0.5, 0.5], ["S", "2i", 0.1636, 0.4146, 0.2627], ["O", "2i", 0.1271, 0.736, 0.2266], ["O", "2i", 0.1486, 0.6412, 0.6918], ["O", "2i", 0.2821, 0.2832, 0.431], ["O", "2i", 0.3495, 0.2614, 0.1277]], "relaxed_in": "r²SCAN+rVV10", "starting_structure": "a calculated one from the Alexandria database"}, "ground_state": {"method": "r²SCAN+rVV10", "program": "our DFT code", "energy_above_hull_meV_per_atom": 61, "magnetic_order": "none"}, "notes_on_the_results": {"notes": ["The remaining notes are on the crystal's structure and ground state.", "The crystal lies 61 meV per atom above another structure of this formula, a measured one (COD 1510264) in space group Pbca.", "In r²SCAN+rVV10, a gap as narrow as this crystal's is often half the real one, or less."]}, "run_times": {"this_property": ["Our DFT code, r²SCAN+rVV10 single point with density of states (12 atoms, 196 k-points, 1,092-point k-mesh for the density of states): 21 s on 16 vCPUs (AMD EPYC)."]}}